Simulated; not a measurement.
{"formula": "CrVO4", "space_group": "Cmcm", "property": "refractive index and optical absorption", "method": {"name": "r²SCAN+U by independent particles, moved to HSE06's gap, without excitons, local fields, phonons or spin–orbit coupling", "program": "dft", "known_error": "We have no test on magnets, and in our tests on 54 other crystals with direct gaps over 1.2 eV, it missed the refractive index measured below the gap by 3% on average."}, "notes": ["In a magnet one shift for all transitions is crude, and those within an ion's own shell, which colour many such crystals, are missing.", "The onsets share the error of HSE06's gap. In our tests on 44 magnetic insulators of 3d metals, HSE06 missed the measured gap, mostly an edge of absorption, by 0.7 eV on average, and was usually too wide.", "The remaining notes are on the crystal's structure and ground state.", "In our tests on oxides, the gap in r²SCAN with a U missed measured ones by 0.5 eV on average, and was about as often too wide as too narrow.", "r²SCAN+U can choose the wrong magnetic order, or give one to a crystal that really has none."], "structure": {"cell": {"a": 5.57, "b": 8.248, "c": 6.014}, "sites": [["Cr", "4a", 0, 0, 0], ["V", "4c", 0, 0.3561, 0.25], ["O", "8f", 0, 0.2362, 0.0296], ["O", "8g", 0.2349, 0.9787, 0.25]], "relaxed_in": "r²SCAN+U (U = 1 eV on Cr and 1 eV on V)", "starting_structure": "a measured one from the Crystallography Open Database"}, "values": {"refractive_index_at_long_wavelengths": 2.2, "electronic_permittivity": 4.84, "refractive_index_at_589_nm": 2.28, "refractive_index_at_589_nm_by_polarisation": {"along a": 2.22, "along b": 2.33, "along c": 2.29}, "birefringence_at_long_wavelengths": 0.105, "birefringence_at_589_nm": 0.113, "abbe_number": 21, "onset_of_direct_absorption_at_1_per_μm_eV": 4.06, "onset_above_band_gap_eV": 0.29, "onset_of_direct_absorption_at_10_per_μm_eV": 4.12, "direct_absorption_at_589_nm_per_μm": 0, "efficiency_of_an_ideal_solar_cell_0.5_μm_thick_by_direct_absorption_percent": 0.0}, "measured": ["The measured optical gap is 2.62 eV, from a Tauc plot for direct transitions, at room temperature, by optical absorption, on a pressed polycrystalline pellet, taken here to be of the form with space group Cmcm (Botella et al., arXiv:2004.08072, 2020).", "A measured optical gap includes the effect of vibrations, which usually narrow it, by as much as 1 eV in the widest gaps. The exciton's binding lowers it too, and only some calculations include that. It can lie above a calculated one where the gap is indirect or forbidden, or where it is read from a Tauc plot, which depends on the kind of transition that is assumed."], "ground_state": {"method": "r²SCAN+U", "program": "dft", "energy_above_hull_meV_per_atom": 0, "magnetic_order": "antiferromagnetic"}, "notes_on_the_results": {"notes": ["Every transition is moved up by 1.35 eV, which makes the least direct gap 4.02 eV, as in HSE06. The band gap in HSE06 is 3.77 eV, and without phonons nothing is absorbed between the two.", "The transition across r²SCAN+U's least direct gap, at Γ, is forbidden or nearly so: its Kane energy 2|p|²/m is under 0.01 eV. The first transition at that point whose mean Kane energy is 1 eV or more lies 2.23 eV higher.", "The polarisations' onsets lie close together: their spread, from where one reaches 1 per μm to where all do, is 0.03 eV.", "Up to 11 eV, the mean ε₂, smoothed, has peaks of 2.9 at 5.0 eV, 8.0 at 6.3 eV and 6.3 at 8.7 eV."]}, "run_times": {"this_property": ["HSE06 single point with band energies (12 atoms, 64 k-points, bands at 3 k-points, spin-polarised): 68 s on 16 vCPUs (AMD EPYC).", "r²SCAN+U single point with independent-particle optics, 2 runs (12 atoms, 288 k-points, spin-polarised): 18 s (1 k-point for the optics, 39 empty bands) and 2.3 min (53 empty bands) on 16 vCPUs (AMD EPYC).", "Together these used 59 vCPU-minutes."]}}